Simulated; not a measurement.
{"formula": "BaNbF7", "space_group": "P2_1/m", "property": "Seebeck coefficient against doping and temperature", "of": {"carriers": "electrons"}, "method": {"name": "Boltzmann equation at a constant relaxation time, on HSE06's bands with spin–orbit coupling, as our own script fitted them to its levels and r²SCAN's", "program": "The DFT code and BoltzTraP2 26.3.1", "known_error": "In our only tests with gaps over 1 eV in r²SCAN, on three oxides and TiCoSb, whose gaps reach 2.2 eV, it fell short of all 14 measured coefficients, typically by a third."}, "notes": ["BoltzTraP2 interpolated the bands from 53 k-points that symmetry leaves distinct, and misses further points near the edges by about 1 meV.", "Each mass is that of one parabolic band with as many electrons and the same conductivity or Seebeck coefficient.", "The values without an axis are for grains of all orientations side by side. In so low a symmetry the axes are the conductivity's principal ones, which are found anew at each doping and temperature.", "While one sign of carrier conducts, the coefficient depends on how the relaxation time changes with energy, and not on its length. The second set of values has scattering in proportion to the density of states, which in doped crystals missed measurements by more, nearly always falling short, and sometimes had the wrong sign.", "Doping only moves the Fermi level in the static crystal's bands, which is crude at 10²¹ per cm³. Phonon drag and polarons are left out, and whether the crystal can be so doped or so heated isn't calculated.", "The remaining notes are on the crystal's structure and ground state.", "The gap of a halide in r²SCAN is typically 25 to 35% too narrow, by our tests."], "caution": "Some of these results are doubtful; see the notes after them.", "values": {"net_doping_per_cm3": [1e+18, 1e+19, 1e+20, 1e+21], "seebeck_coefficient_microvolt_per_K": {"300 K": [-791, -592, -394, -194], "600 K": [-838, -639, -441, -241], "900 K": [-857, -659, -460, -260]}, "seebeck_coefficient_with_scattering_by_density_of_states_microvolt_per_K": {"300 K": [-754, -556, -358, -161], "600 K": [-815, -617, -418, -218], "900 K": [-841, -642, -444, -243]}, "seebeck_coefficient_by_axis_microvolt_per_K": {"best conducting": {"300 K": [-785, -587, -388, -187], "600 K": [-827, -629, -430, -229], "900 K": [-846, -648, -449, -248]}, "second": {"300 K": [-803, -605, -406, -209], "600 K": [-854, -656, -457, -258], "900 K": [-871, -672, -474, -274]}, "third": {"300 K": [-802, -604, -405, -209], "600 K": [-862, -663, -465, -266], "900 K": [-879, -681, -482, -282]}}, "conductivity_over_relaxation_time_1e18_per_ohm_m_s": {"300 K": [0.0014, 0.014, 0.14, 1.2], "600 K": [0.00059, 0.0059, 0.059, 0.55], "900 K": [0.00036, 0.0036, 0.036, 0.34]}, "conductivity_over_relaxation_time_by_axis_1e18_per_ohm_m_s": {"best conducting": {"300 K": [0.0028, 0.028, 0.28, 2.4], "600 K": [0.0011, 0.011, 0.11, 1.0], "900 K": [0.00064, 0.0064, 0.064, 0.6]}, "second": {"300 K": [0.001, 0.01, 0.1, 0.93], "600 K": [0.00051, 0.0051, 0.05, 0.48], "900 K": [0.00033, 0.0033, 0.033, 0.31]}, "third": {"300 K": [0.0003, 0.003, 0.029, 0.26], "600 K": [0.00015, 0.0015, 0.015, 0.14], "900 K": [0.0001, 0.001, 0.01, 0.096]}}, "fermi_level_above_the_conduction_band_bottom_eV": {"300 K": [-0.19, -0.14, -0.08, -0.01], "600 K": [-0.45, -0.33, -0.21, -0.09], "900 K": [-0.71, -0.53, -0.35, -0.17]}, "conductivity_mass_in_electron_masses": {"300 K": [20, 21, 21, 23], "600 K": [48, 48, 48, 52], "900 K": [79, 79, 79, 84]}, "seebeck_mass_in_electron_masses": {"300 K": [10, 10, 9.9, 9.1], "600 K": [7.2, 7.2, 7.2, 6.8], "900 K": [5.6, 5.6, 5.5, 5.3]}, "highest_power_factor_over_relaxation_time_1e10_W_per_m_K2_s": {"300 K": 4.6, "600 K": 3.2, "900 K": 2.3}, "doping_at_that_power_factor_per_cm3": {"300 K": 1e+21, "600 K": 1e+21, "900 K": 1e+21}, "seebeck_coefficient_at_that_power_factor_microvolt_per_K": {"300 K": -198, "600 K": -241, "900 K": -260}, "gap_of_these_bands_eV": 6.96}, "structure": {"cell": {"a": 4.989, "b": 7.508, "c": 7.003, "beta": 94.12}, "sites": [["Ba", "2e", 0.0343, 0.25, 0.313], ["Nb", "2e", 0.4566, 0.25, 0.7832], ["F", "2e", 0.1582, 0.25, 0.9426], ["F", "2e", 0.5787, 0.25, 0.5182], ["F", "2e", 0.6254, 0.25, 0.0447], ["F", "4f", 0.1967, 0.0797, 0.6466], ["F", "4f", 0.3336, 0.5364, 0.2112]], "relaxed_in": "r²SCAN", "starting_structure": "a guess, made by putting other elements into a known structure and scaling its cell"}, "ground_state": {"method": "r²SCAN", "program": "dft", "energy_above_hull_meV_per_atom": 8, "magnetic_order": "none"}, "notes_on_the_results": {"notes": ["The electrons are so heavy that they may hop rather than move in bands, which the calculation assumes.", "The bands are r²SCAN's, corrected by a fit to HSE06's own levels at 39 k-points. Near the edges the fit misses a point that is left out of it by about 3 meV, on average.", "The bands have a gap of 6.96 eV, against a gap of 5.44 eV in r²SCAN with spin–orbit coupling.", "Within 0.3 eV of their bottom, the conduction bands have minima at the zone-boundary point k = (0, 0, 0.5) (one valley), at the zone-boundary point k = (0.5, 0.5, −0.5) (one valley, 0.03 eV higher), at the zone-boundary point k = (0.5, 0, 0) (one valley, 0.11 eV higher) and at the zone-boundary point k = (0.5, 0, 0) (one valley, 0.13 eV higher). Here k is in the reciprocal axes of the conventional cell. Valleys with a barrier of under 15 meV between them count as one.", "The highest power factor is sought among the dopings of 10¹⁷ to 10²¹ per cm³ that give the coefficient the carriers' own sign, and leave the Fermi level within 0.5 eV of the gap. At 600 and 900 K it is still rising at one of those limits.", "The remaining notes are on the crystal's structure and ground state.", "The crystal lies 8 meV per atom above another structure of this formula, one built by analogy with a form of BaTaF₇, in space group Pa-3."]}, "run_times": {"this_property": ["r²SCAN+SOC single point with band energies, 3 runs (18 atoms, 45 k-points): from 7 s (bands at 9 k-points) to 25 s (bands at 53 k-points) on 16 vCPUs, summing to 45 s.", "Gaussian-process model of a hybrid's correction to the bands, 3 runs: 1 s each on 4 vCPUs (AMD EPYC), summing to 3 s.", "HSE06+SOC single point with band energies, 2 runs (18 atoms, 16 k-points, light settings): 48 s (bands at 12 k-points) and 71 s (bands at 18 k-points) on 16 vCPUs (AMD EPYC).", "BoltzTraP2, band interpolation and Boltzmann transport (18 atoms, 20 bands, 53 irreducible k-points): 6 s on 4 vCPUs (AMD EPYC).", "BoltzTraP2, band interpolation and search for valleys (18 atoms, 20 bands, 53 irreducible k-points): 2 s on 4 vCPUs (AMD EPYC).", "Together these used 44 vCPU-minutes."]}}